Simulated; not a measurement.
{"formula": "Ba4As2IBr", "space_group": "P2/m", "property": "electric field gradients and quadrupole couplings", "method": {"name": "r²SCAN+rVV10", "program": "dft", "known_error": "In our tests on 74 crystals, 83 quadrupole couplings of various elements lay typically 10% from the measured ones, and within 25% four times in five, though small ones can be far off."}, "notes": ["The gradients are for atoms at rest. Vzz is the tensor's principal value of largest size. A coupling is the size of eQVzz/h, for the isotope's tabulated quadrupole moment Q (Stone, IAEA, INDC(NDS)-0833, 2021). A site's number counts its element's sites in the structure's order.", "Spin–orbit coupling is left out, which can move the gradients at and beside I. In our tests it moved some heavy elements' by next to nothing, and Bi's in Bi₂Se₃ by over half.", "The remaining notes are on the crystal's structure and ground state.", "The gap in r²SCAN+rVV10 is typically 20 to 30% too narrow, by our tests."], "values": {"sites": {"Ba1": {"Vzz_1e21_V_per_m2": 3.98, "asymmetry": 0.34, "isotope": "137Ba", "quadrupole_coupling_size_MHz": 22.7, "highest_NQR_line_MHz": 11.6}, "Ba2": {"Vzz_1e21_V_per_m2": 3.88, "asymmetry": 0.41, "isotope": "137Ba", "quadrupole_coupling_size_MHz": 22.1, "highest_NQR_line_MHz": 11.4}, "As1": {"Vzz_1e21_V_per_m2": 3.13, "asymmetry": 0.08, "isotope": "75As", "quadrupole_coupling_size_MHz": 23.6, "highest_NQR_line_MHz": 11.8}, "As2": {"Vzz_1e21_V_per_m2": 3.11, "asymmetry": 0.05, "isotope": "75As", "quadrupole_coupling_size_MHz": 23.4, "highest_NQR_line_MHz": 11.7}, "I": {"Vzz_1e21_V_per_m2": -2.75, "asymmetry": 0.31, "isotope": "127I", "quadrupole_coupling_size_MHz": 45.8, "highest_NQR_line_MHz": 13.5}, "Br": {"Vzz_1e21_V_per_m2": -0.85, "asymmetry": 0.58, "Vzz_axis": "at 45° to its shortest bond (to Ba)", "isotope": "79Br", "quadrupole_coupling_size_MHz": 6.31, "highest_NQR_line_MHz": 3.33}}}, "structure": {"cell": {"a": 8.293, "b": 4.787, "c": 8.476, "beta": 109.05}, "sites": [["Ba", "2m", 0.2664, 0, 0.7892], ["Ba", "2n", 0.2413, 0.5, 0.2137], ["As", "1a", 0, 0, 0], ["As", "1e", 0.5, 0.5, 0], ["I", "1f", 0, 0.5, 0.5], ["Br", "1g", 0.5, 0, 0.5]], "relaxed_in": "r²SCAN+rVV10", "starting_structure": "a calculated one from the Alexandria database"}, "ground_state": {"method": "r²SCAN+rVV10", "program": "dft", "energy_above_hull_meV_per_atom": 7, "magnetic_order": "none"}, "notes_on_the_results": {"notes": ["By Löwdin's projections, Br's p orbital along the axis of Vzz holds 1.81 electrons, and the two across it 1.83 each on average. These counts move charge from anions to cations, so they compare only between sites with like neighbours, and to about 0.03 electron. In our tests an imbalance of under 0.2 electron followed the gradient poorly."]}, "run_times": {"this_property": ["r²SCAN+rVV10 single point with electric field gradients (8 atoms, 120 k-points): 29 s on 4 vCPUs (Intel Xeon).", "r²SCAN+rVV10 single point (8 atoms, 120 k-points): 35 s on 4 vCPUs (Intel Xeon).", "Together these used 4.3 vCPU-minutes."]}}